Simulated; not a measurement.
{"formula": "RbTbSe2", "space_group": "R-3m", "property": "Bader charges", "method": {"name": "r²SCAN+rVV10, with Bader's analysis of the density", "program": "our DFT code", "known_error": "In our tests on ten compounds of lanthanides with 4f in the core, our DFT code's charge on the lanthanide was 0.03 to 0.08 e higher than VASP's, and no other element's differed by more."}, "notes": ["A Bader charge is not an oxidation state: in a salt it's usually smaller, and in an alloy it also counts how the atoms share the space.", "Our own script averages the atoms' charges, and gives any maximum of the density on a bond between two like atoms of a non-metal or metalloid to those atoms.", "The remaining notes are on the crystal's structure and ground state.", "Tb is calculated as trivalent, with its 4f electrons held in the core, so their moment and levels are left out. Its PAW file is pslibrary's, regenerated with an added f projector that was set by agreement with VASP.", "The gap in r²SCAN+rVV10 is usually too narrow, but the 4f levels that are left out, above all Pr's and Tb's, can really lie inside a wide gap, and make the real one narrower still."], "values": {"mean_charges_e": {"Rb": 0.79, "Tb": 1.9, "Se": -1.34}, "mean_basin_volumes_Å3": {"Rb": 28.1, "Tb": 17.1, "Se": 37.9}}, "structure": {"cell": {"a": 4.207, "c": 23.691}, "sites": [["Rb", "3a", 0, 0, 0], ["Tb", "3b", 0, 0, 0.5], ["Se", "6c", 0, 0, 0.2327]], "relaxed_in": "r²SCAN+rVV10", "starting_structure": "a measured one from the Crystallography Open Database"}, "ground_state": {"method": "r²SCAN+rVV10", "program": "our DFT code", "energy_above_hull_meV_per_atom": 0, "magnetic_order_without_4f_moments": "none"}, "run_times": {"this_property": ["Our DFT code, r²SCAN+rVV10 single point with Bader charges (4 atoms, 392 k-points): 9 s on 4 vCPUs (AMD EPYC)."]}}